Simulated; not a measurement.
{"formula": "Hf5MnZn4", "space_group": "P4/mmm", "property": "electric field gradients and quadrupole couplings", "method": {"name": "r²SCAN", "program": "dft", "known_error": "In our tests on 74 crystals, 83 quadrupole couplings of various elements lay typically 10% from the measured ones, and within 25% four times in five, though small ones can be far off."}, "notes": ["The gradients are for atoms at rest. Vzz is the tensor's principal value of largest size. A coupling is the size of eQVzz/h, for the isotope's tabulated quadrupole moment Q (Stone, IAEA, INDC(NDS)-0833, 2021). A site's number counts its element's sites in the structure's order.", "Spin–orbit coupling is left out, which can move the gradients at and beside Hf. In our tests it moved some heavy elements' by next to nothing, and Bi's in Bi₂Se₃ by over half."], "caution": "Some of these results are doubtful; see the notes after them.", "values": {"sites": {"Hf1": {"Vzz_1e21_V_per_m2": 1.44, "asymmetry": 0.0, "isotope": "177Hf", "quadrupole_coupling_size_MHz": 117, "highest_NQR_line_MHz": 25.1}, "Hf2": {"Vzz_1e21_V_per_m2": 2.32, "asymmetry": 0.0, "isotope": "177Hf", "quadrupole_coupling_size_MHz": 189, "highest_NQR_line_MHz": 40.4}, "Hf3": {"Vzz_1e21_V_per_m2": 3.7, "asymmetry": 0.0, "isotope": "177Hf", "quadrupole_coupling_size_MHz": 302, "highest_NQR_line_MHz": 64.7}, "Mn": {"Vzz_1e21_V_per_m2": 1.18, "asymmetry": 0.0, "Vzz_axis": "along c", "isotope": "55Mn", "quadrupole_coupling_size_MHz": 9.44, "highest_NQR_line_MHz": 2.83}, "Zn1": {"Vzz_1e21_V_per_m2": 0.12, "asymmetry": 0.0, "isotope": "67Zn", "quadrupole_coupling_size_MHz": 0.34, "highest_NQR_line_MHz": 0.102}, "Zn2": {"Vzz_1e21_V_per_m2": 0.04}}}, "structure": {"cell": {"a": 3.244, "c": 16.403}, "sites": [["Hf", "1a", 0, 0, 0], ["Hf", "2g", 0, 0, 0.2037], ["Hf", "2g", 0, 0, 0.4089], ["Mn", "1d", 0.5, 0.5, 0.5], ["Zn", "2h", 0.5, 0.5, 0.1014], ["Zn", "2h", 0.5, 0.5, 0.3052]], "relaxed_in": "r²SCAN", "starting_structure": "a calculated one from the Open Quantum Materials Database"}, "ground_state": {"method": "r²SCAN", "program": "dft", "energy_above_hull_meV_per_atom": 19, "magnetic_order": "none"}, "notes_on_the_results": {"notes": ["By Löwdin's projections, Mn's d orbitals hold 6.01 electrons, and dxy + dx²−y² − (dxz + dyz)/2 − dz² is −0.02, with z along the axis of Vzz. These counts move charge from anions to cations, so they compare only between sites with like neighbours, and to about 0.03 electron. A positive imbalance makes Vzz more positive, but uneven p orbitals, which aren't counted, often outweigh it.", "At Hf1, Hf2, Hf3, Zn1 and Zn2, a coarser mesh of k-points may change the gradient by up to a quarter, or by 0.04 × 10²¹ V/m² where it is small.", "At Zn2 the asymmetry comes out as 0.00, and 67Zn's coupling and highest NQR line as 0.11 and 0.033 MHz. Only Vzz is given as a value, and it shows only that the gradient is near zero, since in a metal so small a one may be mostly the k-mesh's noise."]}, "run_times": {"this_property": ["r²SCAN single point with electric field gradients, 2 runs (10 atoms): 17 s (1,176 k-points) and 28 s (2,352 k-points) on 16 vCPUs (AMD EPYC).", "r²SCAN single point (10 atoms, 484 k-points): 36 s on 4 vCPUs (AMD EPYC).", "Together these used 14 vCPU-minutes."]}}